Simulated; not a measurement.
{"formula": "PuSb", "space_group": "P4/mmm", "property": "plasma frequency and Fermi velocity", "method": {"name": "r²SCAN+rVV10", "program": "The DFT code and BoltzTraP2 26.3.1", "known_error": "In our tests on 28 metals, its plasma frequencies missed the measured ones by 13% in the median and were mostly too high, most of all in the magnets Fe and FeSn, at 1.7 and 2.6 times the measured."}, "notes": ["BoltzTraP2 interpolated the bands from 594 irreducible k-points. The sums over the Fermi surface are at 300 K, without spin–orbit coupling. The plasma frequency is Drude's, unscreened. All electrons are taken to have one mean free path λ, which isn't calculated. Correlations that make electrons heavier are left out.", "In reality an actinide's 5f bands are much changed by spin–orbit coupling and by correlation, which are left out, so these figures are only a rough guide wherever those bands reach the Fermi level.", "These are the figures of the magnetic order that is given, and can change much with that order.", "The remaining notes are on the crystal's structure and ground state.", "A partly filled 5f shell has several states in r²SCAN, and a calculation can end in one that is up to 0.1 eV per atom above the lowest, with another gap and another ranking of the magnetic orders. In our tests, r²SCAN's volumes for metals with moments on plutonium ran from 6% too small to 10% too large. An order of the 5f electrons can distort a crystal far more here than it really does: in our tests it strained a cubic one by 3.5%.", "The ground state's moments on plutonium are the spins alone, without the orbital moments that spin–orbit coupling brings. The real moments on plutonium, and their order, may be quite different, and in many such metals they vanish.", "DFT can miss strong correlation in the 5f bands of plutonium, so the real states at the Fermi level may be quite different.", "r²SCAN+rVV10 can give a metal moments that are too large, or that the real one lacks, and can choose the wrong order."], "caution": "Some of these results are doubtful; see the notes after them.", "structure": {"cell": {"a": 4.089, "c": 3.206}, "sites": [["Pu", "1a", 0, 0, 0], ["Sb", "1d", 0.5, 0.5, 0.5]], "relaxed_in": "r²SCAN+rVV10", "starting_structure": "a calculated one from the Materials Project"}, "values": {"plasma_frequency_eV": 3.99, "rms_fermi_velocity_1e5_m_per_s": 3.96, "resistivity_times_mean_free_path_1e-16_ohm_m2": 18.7, "lowest_plasma_frequency_eV": 1.74, "highest_plasma_frequency_eV": 6.46, "resistivity_times_mean_free_path_along_best_axis_1e-16_ohm_m2": 10.3, "resistivity_times_mean_free_path_along_worst_axis_1e-16_ohm_m2": 31.4, "spin_polarisation_of_current_percent": -33}, "ground_state": {"method": "r²SCAN+rVV10", "program": "dft", "energy_above_hull_meV_per_atom": 39, "magnetic_order": "ferromagnetic", "kind_of_order_is_decided_in_this_method": false}, "notes_on_the_results": {"notes": ["The plasma frequency is 1.74 eV in the ab plane and 6.46 along c, with a root mean square of 3.99.", "The resistivity times λ is 31.4 × 10⁻¹⁶ Ω m² in the ab plane and 10.3 along c, with a harmonic mean of 18.7.", "The mean plasma frequency is 2.31 eV for the majority spin and 3.25 eV for the minority spin, which add in squares. In these sums the two spins have 0.98 and 0.06 states per eV and atom, with root-mean-square velocities of 2.36 and 13.3 × 10⁵ m/s. With one relaxation time, the current's spin polarisation is 33%, in favour of the minority spin.", "Its free electrons move almost only along one direction. Such a metal often opens a gap by a Peierls distortion, which needs a larger cell or less symmetry than the relaxation allows.", "The remaining notes are on the crystal's structure and ground state.", "The crystal's relaxation moved far from the starting structure.", "The crystal lies 39 meV per atom above another structure of this formula, a measured one (COD 1537951) in space group Fm-3m.", "The magnetic order is undecided, since an order that lay near or below parallel spins in rougher runs has no final run on this structure.", "Spin–orbit coupling takes the ground state's density of states at the Fermi level from 1.06 to 1.97 per eV per atom. So large a change may come from a sharp peak, and is then unreliable. The coupling's change in the states at the Fermi level is only rough, above all near a band's edge, since its tetrahedra aren't corrected for the bands' curvature."]}, "run_times": {"this_property": ["r²SCAN+rVV10 single point with band energies, 3 runs (2 atoms, 3,960 k-points, spin-polarised): from 57 s (bands at 230 k-points) to 90 s (bands at 320 k-points) on 4 vCPUs (Intel Xeon), summing to 3.6 min.", "BoltzTraP2, band interpolation and Boltzmann transport, 2 runs (2 atoms, 7 bands): 17 s (594 irreducible k-points) and 20 s (230 irreducible k-points) on 4 vCPUs (AMD EPYC).", "Together these used 17 vCPU-minutes."]}}